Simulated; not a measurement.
{"formula": "BaAg2GeS4", "space_group": "I222", "property": "infrared spectrum", "method": {"name": "r²SCAN, from the harmonic vibrations at Γ and the Born charges", "program": "dft", "known_error": "In our tests of r²SCAN on 200 measured infrared and Raman lines of 41 crystals, half of the frequencies were within 1.6% and nine in ten within 7%, soft ones worst, but no intensity was compared with a measurement."}, "notes": ["By symmetry, the optical modes are 4A, seen in Raman spectra alone; and 5B1 + 6B2 + 6B3, seen in both Raman and infrared spectra.", "Only a few kinds of bond are examined in naming a mode's motion, so it may also stretch others.", "The lines are at their harmonic, transverse frequencies. Stability away from Γ wasn't calculated. Intensities are areas, averaged over directions and for a mole of the formula as it's written. A relative one has the largest as 100, and is null where symmetry forbids the line. Brackets give the direction of the field that is absorbed. Only the main shares of the kinetic energy are given.", "The remaining notes are on the crystal's structure and ground state.", "r²SCAN puts Cu's and Ag's filled d levels too high, so such a compound's gap is typically 0.6 to 1.1 eV too narrow, and can close."], "values": {"infrared_active_lines": 17, "strongest_line_cm-1": 382, "its_intensity_km_per_mol": 355, "total_intensity_km_per_mol": 1993, "highest_polar_longitudinal_frequency_cm-1": 404, "lines": [{"frequency_cm-1": 48, "symmetry": "A", "relative_intensity": null, "raman_active": true, "kinetic_energy": "Ag 100%"}, {"frequency_cm-1": 48, "symmetry": "B3 (∥ a)", "relative_intensity": 0, "raman_active": true, "kinetic_energy": "Ag 62%, Ba 31%"}, {"frequency_cm-1": 55, "symmetry": "B1 (∥ c)", "relative_intensity": 1, "raman_active": true, "kinetic_energy": "Ag 59%, Ba 28%"}, {"frequency_cm-1": 55, "symmetry": "B2 (∥ b)", "relative_intensity": 4, "raman_active": true, "kinetic_energy": "Ag 58%, Ba 23%"}, {"frequency_cm-1": 58, "symmetry": "B3 (∥ a)", "relative_intensity": 5, "raman_active": true, "kinetic_energy": "Ag 53%, Ba 28%, S 15%"}, {"frequency_cm-1": 73, "symmetry": "B2 (∥ b)", "relative_intensity": 28, "raman_active": true, "kinetic_energy": "Ag 44%, Ba 27%, S 23%"}, {"frequency_cm-1": 103, "symmetry": "B2 (∥ b)", "relative_intensity": 9, "raman_active": true, "kinetic_energy": "Ag 36%, Ge 30%, S 17%"}, {"frequency_cm-1": 111, "symmetry": "B1 (∥ c)", "relative_intensity": 32, "raman_active": true, "kinetic_energy": "Ba 44%, Ge 27%, S 27%"}, {"frequency_cm-1": 135, "symmetry": "B3 (∥ a)", "relative_intensity": 20, "raman_active": true, "kinetic_energy": "S 55%, Ge 22%"}, {"frequency_cm-1": 159, "symmetry": "B2 (∥ b)", "relative_intensity": 14, "raman_active": true, "kinetic_energy": "S 85%"}, {"frequency_cm-1": 168, "symmetry": "B3 (∥ a)", "relative_intensity": 9, "raman_active": true, "kinetic_energy": "S 51%, Ge 28%, Ag 20%"}, {"frequency_cm-1": 183, "symmetry": "A", "relative_intensity": null, "raman_active": true, "kinetic_energy": "S 100%"}, {"frequency_cm-1": 209, "symmetry": "B1 (∥ c)", "relative_intensity": 44, "raman_active": true, "kinetic_energy": "S 78%, Ge 19%"}, {"frequency_cm-1": 228, "symmetry": "B1 (∥ c)", "relative_intensity": 26, "raman_active": true, "kinetic_energy": "S 92%"}, {"frequency_cm-1": 233, "symmetry": "A", "relative_intensity": null, "raman_active": true, "kinetic_energy": "S 100%"}, {"frequency_cm-1": 258, "symmetry": "B3 (∥ a)", "relative_intensity": 61, "raman_active": true, "kinetic_energy": "S 78%, Ag 18%"}, {"frequency_cm-1": 264, "symmetry": "B2 (∥ b)", "relative_intensity": 58, "raman_active": true, "kinetic_energy": "S 69%, Ag 18%"}, {"frequency_cm-1": 357, "symmetry": "A", "relative_intensity": null, "raman_active": true, "kinetic_energy": "S 100%", "motion": "stretches Ge–S"}, {"frequency_cm-1": 373, "symmetry": "B1 (∥ c)", "relative_intensity": 73, "raman_active": true, "kinetic_energy": "S 70%, Ge 30%", "motion": "stretches Ge–S"}, {"frequency_cm-1": 382, "symmetry": "B3 (∥ a)", "relative_intensity": 100, "raman_active": true, "kinetic_energy": "S 72%, Ge 28%", "motion": "stretches Ge–S"}, {"frequency_cm-1": 384, "symmetry": "B2 (∥ b)", "relative_intensity": 78, "raman_active": true, "kinetic_energy": "S 70%, Ge 29%", "motion": "stretches Ge–S"}]}, "structure": {"cell": {"a": 6.743, "b": 7.038, "c": 8.059}, "sites": [["Ag", "4i", 0, 0, 0.3063], ["Ba", "2b", 0.5, 0, 0], ["Ge", "2d", 0, 0.5, 0], ["S", "8k", 0.1896, 0.315, 0.1577]], "relaxed_in": "r²SCAN", "starting_structure": "a calculated one from the Open Quantum Materials Database"}, "ground_state": {"method": "r²SCAN", "program": "dft", "energy_above_hull_meV_per_atom": 0, "magnetic_order": "none"}, "notes_on_the_results": {"notes": ["The Born charges, as means over directions and each element's atoms, are 1.02 for Ag, 2.81 for Ba, 2.85 for Ge and −1.92 for S. A line's dipole needn't follow from the mean Born charges, since their principal values run from 0.63 to 1.37 for Ag and from −2.55 to −1.43 for S."]}, "run_times": {"this_property": ["r²SCAN DFPT Γ-point phonons, permittivity and Born charges with their ground state (8 atoms, 5×5×5 k-mesh, further k-points of its own for the field's response): 88 s on 16 vCPUs (Intel Xeon)."]}}